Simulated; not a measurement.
{"formula": "Sr3Mn2TaO9", "space_group": "P-3m1", "property": "band gap and magnetic moments under pressure", "method": {"name": "r²SCAN+U (U = 1.7 eV on Mn), from cells of slightly less and more volume with the shape and atoms relaxed, at 0 K", "program": "dft", "known_error": "In our tests of r²SCAN on nine mostly stiff crystals without moments, the gap's dE/d ln V was on average 1.0 eV from the measured one and its dE/dP 7 meV per GPa, though a soft crystal's error per GPa can be many times that, and those tests say nothing of a magnet's slopes."}, "notes": ["The slopes leave out spin–orbit coupling, which can change them.", "The remaining notes are on the crystal's structure and ground state.", "In our tests on oxides, the gap in r²SCAN with a U missed measured ones by 0.5 eV on average, and was about as often too wide as too narrow.", "r²SCAN+U can choose the wrong magnetic order, or give one to a crystal that really has none."], "caution": "The crystal's structure or ground state is in some doubt; see the notes after the results.", "values": {"gap_slope_with_pressure_meV_per_GPa": -10.0, "gap_slope_with_log_volume_eV": 1.73, "least_direct_gap_slope_with_log_volume_eV": 1.71, "log_moment_slope_with_log_volume": 0.44, "hydrostatic_bulk_modulus_GPa": 173}, "structure": {"cell": {"a": 5.527, "c": 6.793}, "sites": [["Sr", "1a", 0, 0, 0], ["Sr", "2d", "1/3", "2/3", 0.3197], ["Mn", "2d", "1/3", "2/3", 0.8409], ["Ta", "1b", 0, 0, 0.5], ["O", "3e", 0.5, 0, 0], ["O", "6i", 0.1676, 0.8324, 0.6683]], "relaxed_in": "r²SCAN+U (U = 1.7 eV on Mn)", "starting_structure": "a calculated one from the Alexandria database"}, "ground_state": {"method": "r²SCAN+U", "program": "dft", "energy_above_hull_meV_per_atom": 0, "band_gap_eV": 0.87, "band_gap_with_spin_orbit_eV": 0.87, "magnetic_order": "antiferromagnetic"}, "notes_on_the_results": {"notes": ["With 2% less and more volume (steps of 0.02 in ln V), and the shape and atoms relaxed, in the same magnetic order, the pressure changes by +3.63 and −3.28 GPa, which is a bulk modulus of 173 GPa. Each 1% of volume changes a by 0.34% and c by 0.33%.", "The r²SCAN+U gap changes by −37 meV when squeezed and by +33 meV when stretched, so dE/d ln V is 1.73 eV and dE/dP is −10.0 meV per GPa.", "The least direct gap changes by −36 meV when squeezed and by +32 meV when stretched, so its dE/d ln V is 1.71 eV and its dE/dP is −9.9 meV per GPa.", "The integral of the spin density's size, which is 0.50 μB per atom, changes by −0.87% when squeezed and by +0.91% when stretched, so d ln m/d ln V is 0.44.", "The remaining notes are on the crystal's structure and ground state.", "In its magnetic order, a distortion strains the crystal by up to 2.6% and shifts atoms by up to 0.06 Å, which is averaged out in the structure that is given."]}, "run_times": {"this_property": ["r²SCAN+U relaxation in a fixed cell, 7 runs (30 atoms, 120 k-points, spin-polarised): from 35 s (2 steps) to 64 s (5 steps) on 16 vCPUs (AMD EPYC), summing to 5.9 min.", "r²SCAN+U single point with band energies, 3 runs (30 atoms, 120 k-points, bands at 54 k-points, spin-polarised): 39 to 57 s each on 16 vCPUs (AMD EPYC), summing to 2.4 min.", "Together these used 2.2 vCPU-hours."]}}